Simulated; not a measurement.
{"formula": "Zr3Ir2Sn3", "space_group": "P-62m", "property": "plasma frequency and Fermi velocity", "method": {"name": "r²SCAN", "program": "The DFT code and BoltzTraP2 26.3.1", "known_error": "In our tests on 28 metals, its plasma frequencies missed the measured ones by 13% in the median and were mostly too high, most of all in the magnets Fe and FeSn, at 1.7 and 2.6 times the measured."}, "notes": ["BoltzTraP2 interpolated the bands from 1769 irreducible k-points. The sums over the Fermi surface are at 300 K, without spin–orbit coupling. The plasma frequency is Drude's, unscreened. All electrons are taken to have one mean free path λ, which isn't calculated. Correlations that make electrons heavier are left out."], "structure": {"cell": {"a": 7.592, "c": 3.243}, "sites": [["Zr", "3f", 0.3924, 0, 0], ["Ir", "2d", "1/3", "2/3", 0.5], ["Sn", "3g", 0.7468, 0, 0.5]], "relaxed_in": "r²SCAN", "starting_structure": "a calculated one from the Alexandria database"}, "values": {"plasma_frequency_eV": 3.62, "rms_fermi_velocity_1e5_m_per_s": 4.19, "resistivity_times_mean_free_path_1e-16_ohm_m2": 17.0, "lowest_plasma_frequency_eV": 3.59, "highest_plasma_frequency_eV": 3.69, "resistivity_times_mean_free_path_along_best_axis_1e-16_ohm_m2": 16.6, "resistivity_times_mean_free_path_along_worst_axis_1e-16_ohm_m2": 17.2}, "ground_state": {"method": "r²SCAN", "program": "dft", "energy_above_hull_meV_per_atom": 94, "magnetic_order": "none"}, "notes_on_the_results": {"notes": ["The plasma frequency is 3.59 eV in the ab plane and 3.69 along c, with a root mean square of 3.62. On their own k-mesh, these sums have 0.58 states per eV and atom at the Fermi level.", "The resistivity times λ is 17.2 × 10⁻¹⁶ Ω m² in the ab plane and 16.6 along c, with a harmonic mean of 17.0."]}, "run_times": {"this_property": ["r²SCAN single point with band energies, 2 runs (8 atoms, 324 k-points): 33 s (bands at 56 k-points) and 62 s (bands at 132 k-points) on 4 vCPUs (Intel Xeon).", "r²SCAN single point with band energies, 7 runs (8 atoms, 324 k-points): from 17 s (bands at 320 k-points) to 55 s (bands at 1,769 k-points) on 16 vCPUs, summing to 3.6 min.", "BoltzTraP2, band interpolation and Boltzmann transport, 5 runs (8 atoms, 5 bands): from 4 s (132 irreducible k-points) to 26 s (1,769 irreducible k-points) on 4 vCPUs (AMD EPYC), summing to 50 s.", "Together these used 67 vCPU-minutes."]}}